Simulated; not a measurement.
{"material": "VRh₃ on AlN(10-10)", "family": "contacts to nitride semiconductors", "design": {"semiconductor": "AlN", "face": "(10-10)", "contact": "VRh3"}, "name": "VRh₃ on AlN(10-10)", "semiconductor": "AlN", "semiconductor_face": "(10-10)", "contact": "VRh3", "contact_structure": "relaxed from COD 1523066", "contact_space_group": "Pm-3m", "spin": "none, so any magnetic order is left out", "terminating_element": null, "segregated_element": null, "method": "Periodic cells of alternating semiconductor and contact, each with two interfaces and its own orientation of the contact, which takes the strain. The learned potential PET-MAD chose each cell's endings and arrangement. Our DFT code then relaxed all but the semiconductor's middle in r²SCAN (PAW, 480 eV). A barrier joins r²SCAN's Fermi level to the bulk's HSE06 band edges through the electrostatic potential in that middle, with spin–orbit coupling in the valence edge. It and the interface energy are means of the cell's two interfaces. The interface energy is against the bulk semiconductor and the strained contact, whose strain energy is the learned potential's, at the chemical potentials given, which are in the middle of any range that is left free, and against the pure element for any added atoms. That with no reservoir has each cell at the potentials that favour it least, of those that the two crystals allow. A relaxation has settled once its forces are under 0.12 eV/Å and the next step promises under 0.03 eV, or once they are under 0.35 eV/Å and two steps have gained under 0.03 eV.", "check_against_measurements": {"summary": "This method failed its comparison with measurements on such contacts. Against published electron barriers of 13 contacts on GaN and AlN, it was 1.16 eV off (root mean square), though studies of n-type and p-type layers differ by more than that among themselves. Within one study, the difference between two contacts was 1.00 eV off, which is worse than the 0.42 eV of predicting none. AlGaN₂, BN, most compounds and interface energies are unchecked. That comparison came before the search was made to favour stoichiometric faces, and a rerun of most of its cases was still worse than predicting none. The calculated gaps of GaN and AlN are 3.15 and 5.61 eV, against a measured 3.43 (Liu et al., MRS Proceedings) and 6.02 (Physical Review B 82, 075208, 2010). So these values are this method's, and aren't known to be a real contact's.", "properties": {}}, "notes": ["with one cell, the barrier is that of the arrangement found, and another search could give a different one", "every interface is clean and at 0 K; the search lets the outer 3 to 4 Å of each crystal mix, which for a reactive metal can take up most or all of the contact, as that may be only 11 Å thick", "the search is short and can miss the lowest arrangement, and the barriers have no image lowering or band bending", "the k-mesh is shifted to leave out the zone's centre, so states at a band's very edge aren't sampled; a negative barrier means that the Fermi level lies in the band, and its size is rough", "VASP supplied the band edges' small steps from the k-mesh to the true extrema, and the spin–orbit shift", "in choosing the cells, any more or less N than a stoichiometric face has was priced at whichever end of the semiconductor's range of chemical potentials favours it least"], "caution": "Some of these results are doubtful; see the notes after them.", "electron_barrier_eV": 2.99, "hole_barrier_eV": 2.62, "hse06_band_gap_eV": 5.61, "interface_energy_J_per_m2": 2.33, "interface_energy_with_no_reservoir_J_per_m2": 2.57, "values_are": "means over the cells", "cells_without_a_result": 0, "barrier_standard_error_eV": 0.27, "barrier_standard_error_is": "from the 0.27 eV by which such a contact's cells usually scatter", "chemical_potentials_against_the_elements_eV": {"Al": -1.63, "N": -1.63, "V": -0.83, "Rh": -0.28}, "cells": [{"contact_face": "(111)", "contact_strains_percent": [0.8, -6.8], "area_angstrom2": 46.3, "formula": "Al54N54Rh31V12", "electron_barrier_eV": 2.99, "hole_barrier_eV": 2.62, "interface_energy_J_per_m2": 2.33, "k_mesh": [6, 4, 1], "largest_force_eV_per_angstrom": 0.089, "relaxation_settled": true, "thickest_mixed_layer_angstrom": 0.0, "contact_atoms": 43, "contact_atoms_over_3.6_angstrom_from_the_semiconductors": 31, "structure_from_the_learned_potential": {"lattice_angstrom": [[0.0, 4.974, 0.0], [-9.318, 0.0, 0.0], [-0.114, -0.214, 37.561]], "species": ["Rh", "V", "V", "Rh", "Rh", "Rh", "Rh", "Rh", "Rh", "Rh", "V", "Rh", "V", "Al", "Al", "N", "Al", "N", "N", "N", "Al", "Al", "N", "N", "Al", "N", "Al", "Al", "Al", "N", "N", "N", "N", "N", "Al", "Al", "Al", "Al", "N", "Al", "N", "Al", "N", "Al", "N", "Al", "N", "Al", "N", "Al", "N", "Al", "N", "Al", "N", "Al", "N", "Al", "N", "Al", "N", "Al", "N", "Al", "N", "Al", "N", "Al", "N", "Al", "N", "Al", "N", "Al", "N", "Al", "N", "Al", "N", "Al", "N", "Al", "N", "Al", "N", "Al", "N", "Al", "N", "Al", "N", "Al", "N", "Al", "N", "Al", "N", "Al", "Al", "Al", "N", "N", "N", "N", "Al", "Al", "N", "N", "Al", "Al", "Al", "N", "N", "Al", "N", "N", "N", "N", "Al", "Al", "Al", "V", "V", "Rh", "Rh", "Rh", "Rh", "Rh", "Rh", "Rh", "Rh", "Rh", "Rh", "V", "V", "V", "V", "Rh", "Rh", "Rh", "Rh", "Rh", "Rh", "V", "V", "Rh", "Rh", "Rh", "Rh", "Rh", "Rh"], "cartesian_positions_angstrom": [[-6.078, 4.699, -15.236], [-8.579, 3.899, -15.103], [-3.515, 0.499, -15.35], [-0.028, 1.481, -15.389], [-1.742, 3.763, -15.519], [-6.749, 2.142, -15.349], [-4.235, 2.944, -14.761], [-4.676, 0.698, -13.239], [-7.911, 0.4, -13.328], [-1.782, 0.565, -13.464], [-6.242, 3.185, -13.186], [-0.335, 2.913, -13.11], [-2.708, 2.768, -13.039], [-3.072, 0.052, -11.267], [-6.251, 0.043, -11.227], [-6.22, 3.099, -11.249], [-9.331, 4.986, -11.211], [-3.083, 3.103, -11.201], [-9.324, 3.126, -11.07], [-4.666, 0.615, -10.36], [-4.662, 2.504, -10.356], [-7.769, 2.505, -10.32], [-1.557, 0.607, -10.282], [-7.764, 0.628, -10.303], [-1.538, 2.489, -10.269], [-4.661, 3.084, -8.563], [-4.659, 4.981, -8.524], [-1.555, 4.973, -8.489], [-7.766, 4.982, -8.499], [-7.756, 3.088, -8.527], [-1.562, 3.081, -8.497], [-3.118, 0.598, -7.629], [-9.317, 0.6, -7.619], [-6.205, 0.601, -7.635], [-3.116, 2.496, -7.617], [-6.208, 2.499, -7.626], [-9.313, 2.498, -7.612], [-6.21, 0.014, -5.824], [-6.209, 3.088, -5.84], [-3.108, 0.014, -5.821], [-3.111, 3.089, -5.834], [0.001, 0.012, -5.817], [0.002, 3.088, -5.83], [-7.765, 2.501, -4.931], [-7.765, 0.602, -4.931], [-4.659, 2.501, -4.931], [-4.659, 0.602, -4.931], [-1.553, 2.501, -4.931], [-1.553, 0.602, -4.931], [-4.659, 0.014, -3.138], [-4.659, 3.089, -3.138], [-1.553, 0.014, -3.138], [-1.553, 3.089, -3.138], [-7.765, 0.014, -3.138], [-7.765, 3.089, -3.138], [-6.212, 2.501, -2.242], [-6.212, 0.602, -2.242], [-3.106, 2.501, -2.242], [-3.106, 0.602, -2.242], [0.0, 2.501, -2.242], [0.0, 0.602, -2.242], [-3.106, 0.014, -0.448], [-3.106, 3.089, -0.448], [0.0, 0.014, -0.448], [0.0, 3.089, -0.448], [-6.212, 0.014, -0.448], [-6.212, 3.089, -0.448], [-4.659, 2.501, 0.448], [-4.659, 0.602, 0.448], [-1.553, 2.501, 0.448], [-1.553, 0.602, 0.448], [-7.765, 2.501, 0.448], [-7.765, 0.602, 0.448], [-1.553, 0.014, 2.242], [-1.553, 3.089, 2.242], [-7.765, 0.014, 2.242], [-7.765, 3.089, 2.242], [-4.659, 0.014, 2.242], [-4.659, 3.089, 2.242], [-3.106, 2.501, 3.138], [-3.106, 0.602, 3.138], [0.0, 2.501, 3.138], [0.0, 0.602, 3.138], [-6.212, 2.501, 3.138], [-6.212, 0.602, 3.138], [0.0, 0.014, 4.931], [0.0, 3.089, 4.931], [-6.212, 0.014, 4.931], [-6.212, 3.089, 4.931], [-3.106, 0.014, 4.931], [-3.106, 3.089, 4.931], [-1.549, 2.502, 5.828], [-1.55, 0.602, 5.839], [-7.77, 2.503, 5.825], [-7.767, 0.603, 5.837], [-4.658, 2.499, 5.814], [-4.659, 0.603, 5.824], [-4.652, 4.983, 7.6], [-1.539, 4.988, 7.625], [-7.778, 4.988, 7.62], [-4.658, 3.087, 7.616], [-1.541, 3.088, 7.639], [-7.781, 3.089, 7.637], [-3.104, 0.597, 8.505], [-6.216, 2.494, 8.478], [-3.103, 2.49, 8.496], [-6.21, 0.604, 8.498], [-9.312, 0.601, 8.566], [-0.004, 2.501, 8.556], [-3.062, 4.979, 10.281], [-6.205, 4.982, 10.257], [-3.118, 3.098, 10.294], [-6.22, 3.105, 10.274], [-0.003, 5.005, 10.375], [-0.012, 3.111, 10.408], [-1.552, 0.646, 11.162], [-4.659, 0.594, 11.128], [-7.713, 0.672, 11.186], [-4.681, 2.527, 11.196], [-7.734, 2.582, 11.281], [-1.61, 2.505, 11.29], [-4.316, 0.318, 12.957], [-7.447, 0.302, 13.021], [-1.989, 0.276, 13.185], [-6.178, 3.126, 13.334], [-3.375, 2.645, 13.337], [-8.936, 3.668, 13.422], [-5.71, 0.496, 14.921], [-8.016, 1.651, 15.053], [-1.321, 2.687, 15.138], [-3.365, 4.254, 15.302], [-0.925, 0.245, 15.653], [-5.676, 2.952, 15.86], [-3.505, 1.68, 15.731], [-8.021, 4.151, 15.737], [-6.751, 1.349, 17.498], [-2.026, 3.788, 17.419], [-6.798, 3.828, 18.07], [-2.15, 1.269, 17.957], [-9.113, 0.05, 18.05], [-4.457, 2.534, 18.128], [-9.092, 2.52, 17.317], [-4.53, 0.06, 17.44], [-5.671, 3.16, 20.354], [-1.125, 0.506, 20.269], [-5.592, 0.712, 19.844], [-0.927, 3.089, 19.635], [-7.902, 2.029, 19.683], [-3.306, -0.604, 19.747], [-7.99, -0.426, 20.385], [-3.226, 1.894, 20.443]]}, "structure_relaxed_in_r2scan": {"lattice_angstrom": [[0.0, 4.974, 0.0], [-9.318, 0.0, 0.0], [-0.034, -0.177, 37.58]], "species": ["Rh", "V", "V", "Rh", "Rh", "Rh", "Rh", "Rh", "Rh", "Rh", "V", "Rh", "V", "Al", "Al", "N", "Al", "N", "N", "N", "Al", "Al", "N", "N", "Al", "N", "Al", "Al", "Al", "N", "N", "N", "N", "N", "Al", "Al", "Al", "Al", "N", "Al", "N", "Al", "N", "Al", "N", "Al", "N", "Al", "N", "Al", "N", "Al", "N", "Al", "N", "Al", "N", "Al", "N", "Al", "N", "Al", "N", "Al", "N", "Al", "N", "Al", "N", "Al", "N", "Al", "N", "Al", "N", "Al", "N", "Al", "N", "Al", "N", "Al", "N", "Al", "N", "Al", "N", "Al", "N", "Al", "N", "Al", "N", "Al", "N", "Al", "N", "Al", "Al", "Al", "N", "N", "N", "N", "Al", "Al", "N", "N", "Al", "Al", "Al", "N", "N", "Al", "N", "N", "N", "N", "Al", "Al", "Al", "V", "V", "Rh", "Rh", "Rh", "Rh", "Rh", "Rh", "Rh", "Rh", "Rh", "Rh", "V", "V", "V", "V", "Rh", "Rh", "Rh", "Rh", "Rh", "Rh", "V", "V", "Rh", "Rh", "Rh", "Rh", "Rh", "Rh"], "cartesian_positions_angstrom": [[-6.101, 4.762, -15.186], [-8.715, 3.923, -15.151], [-3.627, 0.507, -15.396], [-0.15, 1.527, -15.465], [-1.872, 3.789, -15.535], [-6.886, 2.211, -15.305], [-4.317, 2.879, -14.678], [-4.557, 0.577, -13.213], [-8.07, 0.369, -13.423], [-1.784, 0.568, -13.48], [-6.285, 3.227, -13.208], [-0.364, 2.874, -13.098], [-2.667, 2.812, -13.025], [-3.016, 0.055, -11.25], [-6.257, 0.064, -11.249], [-6.23, 3.118, -11.263], [-9.324, 5.007, -11.233], [-3.055, 3.103, -11.187], [-9.321, 3.143, -11.062], [-4.65, 0.623, -10.376], [-4.657, 2.514, -10.394], [-7.765, 2.518, -10.325], [-1.531, 0.617, -10.244], [-7.756, 0.643, -10.292], [-1.522, 2.488, -10.256], [-4.657, 3.088, -8.572], [-4.654, 4.988, -8.554], [-1.544, 4.979, -8.485], [-7.761, 4.991, -8.513], [-7.753, 3.098, -8.516], [-1.554, 3.089, -8.474], [-3.118, 0.6, -7.625], [-9.305, 0.604, -7.604], [-6.196, 0.604, -7.634], [-3.118, 2.499, -7.627], [-6.2, 2.505, -7.639], [-9.305, 2.502, -7.613], [-6.208, 0.016, -5.836], [-6.208, 3.088, -5.837], [-3.11, 0.014, -5.831], [-3.112, 3.088, -5.83], [0.003, 0.013, -5.821], [0.003, 3.09, -5.819], [-7.765, 2.501, -4.931], [-7.765, 0.602, -4.931], [-4.659, 2.501, -4.931], [-4.659, 0.602, -4.931], [-1.553, 2.501, -4.931], [-1.553, 0.602, -4.931], [-4.659, 0.014, -3.138], [-4.659, 3.089, -3.138], [-1.553, 0.014, -3.138], [-1.553, 3.089, -3.138], [-7.765, 0.014, -3.138], [-7.765, 3.089, -3.138], [-6.212, 2.501, -2.242], [-6.212, 0.602, -2.242], [-3.106, 2.501, -2.242], [-3.106, 0.602, -2.242], [0.0, 2.501, -2.242], [0.0, 0.602, -2.242], [-3.106, 0.014, -0.448], [-3.106, 3.089, -0.448], [0.0, 0.014, -0.448], [0.0, 3.089, -0.448], [-6.212, 0.014, -0.448], [-6.212, 3.089, -0.448], [-4.659, 2.501, 0.448], [-4.659, 0.602, 0.448], [-1.553, 2.501, 0.448], [-1.553, 0.602, 0.448], [-7.765, 2.501, 0.448], [-7.765, 0.602, 0.448], [-1.553, 0.014, 2.242], [-1.553, 3.089, 2.242], [-7.765, 0.014, 2.242], [-7.765, 3.089, 2.242], [-4.659, 0.014, 2.242], [-4.659, 3.089, 2.242], [-3.106, 2.501, 3.138], [-3.106, 0.602, 3.138], [0.0, 2.501, 3.138], [0.0, 0.602, 3.138], [-6.212, 2.501, 3.138], [-6.212, 0.602, 3.138], [0.0, 0.014, 4.931], [0.0, 3.089, 4.931], [-6.212, 0.014, 4.931], [-6.212, 3.089, 4.931], [-3.106, 0.014, 4.931], [-3.106, 3.089, 4.931], [-1.548, 2.501, 5.836], [-1.549, 0.601, 5.831], [-7.771, 2.501, 5.835], [-7.767, 0.6, 5.833], [-4.66, 2.497, 5.819], [-4.661, 0.602, 5.817], [-4.664, 4.981, 7.606], [-1.541, 4.987, 7.63], [-7.78, 4.985, 7.632], [-4.668, 3.085, 7.604], [-1.544, 3.087, 7.633], [-7.788, 3.086, 7.631], [-3.112, 0.602, 8.48], [-6.224, 2.492, 8.492], [-3.113, 2.493, 8.498], [-6.217, 0.6, 8.504], [-9.315, 0.6, 8.56], [-0.009, 2.501, 8.575], [-3.078, 4.985, 10.265], [-6.218, 4.979, 10.29], [-3.137, 3.109, 10.266], [-6.234, 3.103, 10.263], [-0.015, 5.001, 10.388], [-0.022, 3.11, 10.401], [-1.574, 0.665, 11.123], [-4.657, 0.6, 11.132], [-7.736, 0.665, 11.211], [-4.694, 2.537, 11.214], [-7.74, 2.579, 11.305], [-1.639, 2.517, 11.286], [-4.309, 0.226, 12.95], [-7.506, 0.258, 13.052], [-2.042, 0.278, 13.151], [-6.188, 3.148, 13.38], [-3.358, 2.648, 13.341], [-8.965, 3.65, 13.494], [-5.672, 0.548, 14.887], [-7.993, 1.634, 15.124], [-1.344, 2.601, 15.212], [-3.361, 4.244, 15.309], [-0.861, 0.161, 15.635], [-5.664, 2.964, 15.893], [-3.491, 1.652, 15.74], [-7.952, 4.163, 15.77], [-6.714, 1.396, 17.54], [-2.0, 3.837, 17.426], [-6.741, 3.843, 18.118], [-2.106, 1.297, 17.984], [-9.045, 0.138, 18.073], [-4.406, 2.571, 18.14], [-9.054, 2.624, 17.331], [-4.509, 0.092, 17.455], [-5.612, 3.224, 20.428], [-1.111, 0.516, 20.251], [-5.566, 0.794, 19.856], [-0.902, 3.141, 19.676], [-7.883, 2.053, 19.698], [-3.294, -0.557, 19.721], [-7.928, -0.401, 20.429], [-3.199, 1.933, 20.477]]}}], "notes_on_the_results": {"notes": ["the search could add or remove atoms at the chemical potentials given, as if from a reservoir, and the interface energy includes what that gained; had the two crystals been their only source, with pure elements left over, the same cells would give 2.57 J/m², or less if those elements reacted in turn", "in cell 1 the thin contact has sheared, changed its structure or lost its order, as most atoms in its middle have left its crystal's sites, and the interface energy includes what that gained"]}, "run_times": ["structure search with the learned potential PET-MAD (151 atoms): 1,175 s on 16 vCPUs (AMD EPYC).", "r²SCAN relaxation in our DFT code (151 atoms): 430 s on 16 vCPUs (AMD EPYC).", "r²SCAN single point in our DFT code (151 atoms): 960 s on 16 vCPUs (AMD EPYC)."]}